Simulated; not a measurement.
{"formula": "CaAu2SnSe4", "space_group": "I222", "property": "dielectric response", "method": {"name": "r²SCAN perturbation theory for the field, and r²SCAN+rVV10 finite displacements for the vibrations, at 0 K", "program": "dft", "known_error": "In our tests against measurements, in r²SCAN, electronic permittivities over 5, in transition metals' compounds, were typically 16% too high (12 crystals), and static ones under 20 in those compounds were 13% off (10, mostly measured at room temperature)."}, "notes": ["In our tests on crystals that have gaps under 1.5 eV and no Pb or Bi, the electronic permittivity was up to 40% off.", "The indices and the reflectance, at normal incidence, hold well below the gap and above the vibrations, and the polarisability is by Clausius and Mossotti's relation. A single permittivity is a mean over directions, and the single index and the reflectance follow from the mean electronic permittivity. The principal indices are listed lowest first, and the birefringence is their spread.", "Tensors have x along a and y in the plane of a and b, and a Born tensor is that of the atom at its site's listed position, with a row for each direction of the field.", "The listed frequencies are harmonic, at Γ and transverse, with each degenerate set given once. Stability away from Γ wasn't calculated.", "The values leave out spin–orbit coupling.", "The remaining notes are on the crystal's structure and ground state.", "The gap in r²SCAN+rVV10 is typically 20 to 30% too narrow, by our tests."], "caution": "Some of these results are doubtful; see the notes after them.", "values": {"static_permittivity": 12.7, "electronic_permittivity": 7.21, "ionic_permittivity": 5.46, "refractive_index": 2.69, "principal_refractive_indices": [2.466, 2.669, 2.904], "birefringence": 0.438, "reflectance_below_the_gap": 0.209, "electronic_polarisability_Å3_per_formula_unit": 34.9, "static_permittivity_tensor": [[14.2, 0, 0], [0, 8.74, 0], [0, 0, 15.1]], "electronic_permittivity_tensor": [[8.43, 0, 0], [0, 6.08, 0], [0, 0, 7.12]], "born_charges_e": [{"site": "Ca", "mean": 2.52, "tensor": [[2.14, 0, 0], [0, 3.24, 0], [0, 0, 2.19]]}, {"site": "Au", "mean": 0.33, "tensor": [[0.61, 0, 0.4], [0, -0.08, 0], [0.5, 0, 0.45]]}, {"site": "Sn", "mean": 2.87, "tensor": [[3.67, 0, 0], [0, 2.78, 0], [0, 0, 2.15]]}, {"site": "Se", "mean": -1.51, "tensor": [[-1.76, 0.34, 0.51], [-0.17, -1.47, 0.04], [0.13, -0.12, -1.31]]}], "infrared_active_frequencies_cm-1": [29, 32, 51, 55, 62, 62, 87, 112, 148, 154, 194, 204, 216, 228, 230, 231, 244], "permittivity_that_each_adds": [2.12, 1.04, 0.0, 0.03, 0.06, 0.0, 0.09, 0.05, 0.31, 0.3, 0.03, 0.74, 0.47, 0.19, 0.01, 0.0, 0.0], "other_optical_frequencies_cm-1": [49, 125, 183, 189], "highest_polar_longitudinal_frequency_cm-1": 245}, "structure": {"cell": {"a": 6.697, "b": 7.294, "c": 8.876}, "sites": [["Ca", "2a", 0, 0, 0], ["Au", "4h", 0.5, 0.2853, 0], ["Sn", "2d", 0, 0.5, 0], ["Se", "8k", 0.2111, 0.288, 0.8337]], "relaxed_in": "r²SCAN+rVV10", "starting_structure": "a calculated one from the Alexandria database"}, "ground_state": {"method": "r²SCAN+rVV10", "program": "dft", "energy_above_hull_meV_per_atom": 93, "magnetic_order": "none"}, "notes_on_the_results": {"notes": ["Light that passes straight through the layers has indices of 2.466 and 2.904, which differ by 0.438. The least direct gap is only 1.48 eV in r²SCAN+rVV10, whose gaps are usually too narrow, so the electronic permittivity and the figures that grow with it may be too large. In our tests r²SCAN's ε∞ was 7% above measurement in GaAs, but 29% in Cu₂O, whose band edge has d states.", "For a field straight across the layers the static permittivity is 15.1. Of the 5.46 that the ions add to the mean permittivity, 2.12 comes from the vibration at 29 cm⁻¹ (kinetic energy 51% Se and 41% Ca), 1.04 from that at 32 cm⁻¹ (52% Se and 39% Ca) and 0.74 from that at 204 cm⁻¹ (67% Ca and 26% Se). The polar vibrations' mean frequency, weighted by what each adds and taken over inverse squares, is 39 cm⁻¹.", "The lowest optical vibration's kinetic energy is 51% Se and 41% Ca, and the highest one's 45% Se, 39% Sn and 16% Ca.", "In this method a strain lowers the structure's energy, so it is mechanically unstable, and these values are for it undistorted."]}, "run_times": {"this_property": ["r²SCAN+rVV10 finite-difference Γ-point phonons with their ground state (8 atoms, 5×5×5 k-mesh): 2.2 min on 16 vCPUs (Intel Xeon).", "r²SCAN DFPT permittivity and Born charges with their ground state (8 atoms, 5×5×5 k-mesh, further k-points of its own for the field's response): 27 s on 16 vCPUs (Intel Xeon).", "Together these used 43 vCPU-minutes."]}}